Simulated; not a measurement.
{"formula": "CoTaTe2", "space_group": "P3m1", "property": "Bader charges", "method": {"name": "r²SCAN+rVV10, with Bader's analysis of the density", "program": "our DFT code", "known_error": "In our tests on over 100 crystals, our DFT code's and VASP's mean charges of an element differed by 0.01 e in the median, and by about 0.3 e at most, in perchlorates, where our DFT code's match a calculation with all the electrons."}, "notes": ["Sites are numbered by element in the order of the structure's list, and are given only where an element's atoms differ by 0.05 e or more.", "A Bader charge is not an oxidation state: in a salt it's usually smaller, and in an alloy it also counts how the atoms share the space.", "Our own script averages the atoms' charges, and gives any maximum of the density on a bond between two like atoms of a non-metal or metalloid to those atoms.", "The values leave out spin–orbit coupling.", "The remaining notes are on the crystal's structure and ground state.", "Without spin–orbit coupling, a narrow gap in r²SCAN+rVV10 of a compound of Sb, Te, Hg or Tl can be too wide as well as too narrow.", "With spin–orbit coupling a gap in r²SCAN+rVV10 is usually too narrow, so it needn't be nearer the real one than the gap without."], "structure": {"cell": {"a": 3.975, "c": 6.916}, "sites": [["Co", "1a", 0, 0, 0], ["Ta", "1b", "1/3", "2/3", 0.1212], ["Te", "1a", 0, 0, 0.364], ["Te", "1c", "2/3", "1/3", 0.831]], "relaxed_in": "r²SCAN+rVV10", "starting_structure": "a calculated one from the Alexandria database"}, "values": {"mean_charges_e": {"Co": -0.51, "Ta": 1.38, "Te": -0.44}, "charges_of_unlike_sites_e": {"Te1": -0.55, "Te2": -0.32}, "mean_basin_volumes_Å3": {"Co": 13.3, "Ta": 14.9, "Te": 33.3}}, "ground_state": {"method": "r²SCAN+rVV10", "program": "our DFT code", "energy_above_hull_meV_per_atom": 0, "magnetic_order": "none"}, "run_times": {"this_property": ["Our DFT code, r²SCAN+rVV10 single point with Bader charges (4 atoms, 450 k-points): 19 s on 4 vCPUs (AMD EPYC)."]}}